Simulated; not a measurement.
{"formula": "HfRh2Si2", "space_group": "I4/mmm", "property": "relaxed structure and formation energy", "method": {"name": "r²SCAN", "program": "dft", "known_error": "On alloys and other crystals with few anions or none in our tests, it missed measured formation enthalpies by 0.05 eV per atom and volumes by 1.5% on average. Its competing phases and elements may have used any of our builds. Put on one zero, their energies agreed within 0.13 meV per atom in nine of ten, but about one magnetic run in fifty ended in another state."}, "notes": ["A learned potential took the relaxation's first steps, and DFT finished it. No distortion of lower symmetry was looked for, except any that an order of spins or orbitals brings, so the crystal may be unstable against one.", "The values with spin–orbit coupling rest on a further run, with no atom moved. All the others leave it out.", "The hull is built from a list of measured and predicted phases of these elements, in the same method. Most of those were relaxed by a learned potential and then loosely by DFT, which in a few left the potential's cell as it was.", "In our tests the cohesive energies of 22 transition metals missed by 0.4 eV per atom on average, and a compound carries its elements' errors in proportion.", "The states at the Fermi level are averaged over about 0.1 eV.", "The formation energy is relative to hcp Hf, fcc Rh and diamond Si.", "Our list of phases has no other structure of this formula, so none was compared."], "structure": {"cell": {"a": 3.907, "c": 9.85}, "sites": [["Hf", "2a", 0, 0, 0], ["Rh", "4d", 0, 0.5, 0.25], ["Si", "4e", 0, 0, 0.384]], "relaxed_in": "r²SCAN", "before_relaxation": {"source": "a calculated one from the Open Quantum Materials Database", "space_group": "I4/mmm", "cell": {"a": 3.934, "c": 9.906}, "sites": [["Hf", "2a", 0, 0, 0], ["Rh", "4d", 0, 0.5, 0.25], ["Si", "4e", 0, 0, 0.3845]]}}, "values": {"formation_energy_eV_per_atom": -0.971, "energy_above_hull_meV_per_atom": 40, "cohesive_energy_eV_per_atom": 6.29, "band_gap_eV": 0.0, "states_at_fermi_level_per_eV_per_atom": 0.34, "unenhanced_sommerfeld_coefficient_mJ_per_K2_per_mol_of_atoms": 0.79, "density_g_per_cm3": 9.73, "volume_Å3_per_atom": 15.03, "magnetic_order": "none", "formation_energy_with_spin_orbit_eV_per_atom": -0.966, "band_gap_with_spin_orbit_eV": 0.0, "states_at_fermi_level_with_spin_orbit_per_eV_per_atom": 0.33, "dimensions_of_bonding": 3, "is_polar": false, "nearest_neighbours_Å": {"Si–Si": 2.29, "Rh–Si": 2.36, "Hf–Si": 2.99}, "neighbours": {"Hf": "8 Si at 2.99 Å and 8 Rh at 3.14 Å", "Rh": "4 Si at 2.36 Å, 4 Rh at 2.76 Å and 4 Hf at 3.14 Å [distorted cuboctahedron]", "Si": "1 Si at 2.29 Å, 4 Rh at 2.36 Å and 4 Hf at 2.99 Å"}, "shortest_distances_of_other_pairs_Å": {"Hf–Hf": 3.91}, "lowest_mixture_of_other_formulas": [{"formula": "HfRhSi", "space_group": "Pnma", "share_of_atoms": 0.6, "formation_energy_eV_per_atom": -1.12, "structure_is_from": "the Materials Project"}, {"formula": "RhSi", "space_group": "Pnma", "share_of_atoms": 0.4, "formation_energy_eV_per_atom": -0.846, "structure_is_from": "the Materials Project"}], "energy_above_that_mixture_meV_per_atom": 40}, "notes_on_the_results": {"notes": ["The relaxed crystal is itself among the listed phases, one built by analogy with a form of HfCo₂Si₂.", "No lower state came from starting with parallel spins."]}, "run_times": {"relaxation_and_ground_state": ["The learned potential PET-MAD, first guess at the structure, which DFT may not use (5 atoms): 17 s on 4 vCPUs (AMD EPYC).", "r²SCAN single point, 5 runs (5 atoms): from 7 s (128 k-points, spin-polarised) to 9 s (512 k-points, spin-polarised, light settings) on 4 vCPUs (AMD EPYC), summing to 38 s.", "r²SCAN relaxation, 2 runs (5 atoms): 11 s (1,125 k-points, 5 steps) and 13 s (512 k-points, 6 steps) on 4 vCPUs (AMD EPYC).", "r²SCAN single point with band energies (5 atoms, 576 k-points, bands at 284 k-points): 12 s on 4 vCPUs (AMD EPYC).", "r²SCAN single point with density of states (5 atoms, 243 k-points, 1,944-point k-mesh for the density of states): 9 s on 4 vCPUs (AMD EPYC).", "r²SCAN+SOC single point with density of states (5 atoms, 243 k-points, 1,944-point k-mesh for the density of states): 10 s on 16 vCPUs (AMD EPYC).", "Together these used 9.3 vCPU-minutes."]}}